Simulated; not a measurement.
{"formula": "BaNb2O6", "space_group": "P4/m", "property": "refractive index and optical absorption", "method": {"name": "r²SCAN by independent particles, moved to HSE06's gap, without excitons, local fields, phonons or spin–orbit coupling", "program": "dft", "known_error": "In our tests on 54 crystals with direct gaps over 1.2 eV, it missed the refractive index measured below the gap by 3% on average, while Abbe numbers were about a quarter too high, and absorption near the edge was often only half the measured."}, "notes": ["The onsets share the error of HSE06's gap. In our tests on 25 oxides of early transition metals to which it gave 2 to 4 eV, HSE06 missed the measured gap, mostly an edge of absorption, by 0.4 eV on average, and was usually too wide.", "The remaining notes are on the crystal's structure and ground state.", "The gap in r²SCAN is typically 20 to 30% too narrow, by our tests."], "structure": {"cell": {"a": 12.654, "c": 3.937}, "sites": [["Ba", "1a", 0, 0, 0], ["Ba", "4j", 0.1727, 0.3307, 0], ["Nb", "2f", 0, 0.5, 0.5], ["Nb", "4k", 0.0809, 0.7831, 0.5], ["Nb", "4k", 0.2943, 0.5665, 0.5], ["O", "2e", 0, 0.5, 0], ["O", "4j", 0.0671, 0.7886, 0], ["O", "4j", 0.292, 0.5825, 0], ["O", "4k", 0.0133, 0.3442, 0.5], ["O", "4k", 0.0757, 0.1377, 0.5], ["O", "4k", 0.1555, 0.4994, 0.5], ["O", "4k", 0.2157, 0.7178, 0.5], ["O", "4k", 0.3505, 0.4284, 0.5]], "relaxed_in": "r²SCAN", "starting_structure": "a calculated one from the Open Quantum Materials Database"}, "values": {"refractive_index_at_long_wavelengths": 2.22, "electronic_permittivity": 4.94, "refractive_index_at_589_nm": 2.31, "refractive_index_at_589_nm_by_polarisation": {"across c": 2.27, "along c": 2.38}, "birefringence_at_long_wavelengths": 0.084, "birefringence_at_589_nm": 0.107, "abbe_number": 19, "onset_of_direct_absorption_at_1_per_μm_eV": 3.93, "onset_above_band_gap_eV": 0.71, "onset_of_direct_absorption_at_10_per_μm_eV": 4.2, "direct_absorption_at_589_nm_per_μm": 0, "efficiency_of_an_ideal_solar_cell_0.5_μm_thick_by_direct_absorption_percent": 0.1}, "ground_state": {"method": "r²SCAN", "program": "dft", "energy_above_hull_meV_per_atom": 28, "magnetic_order": "none"}, "notes_on_the_results": {"notes": ["Every transition is moved up by 0.94 eV, which makes the least direct gap 3.75 eV, as in HSE06. The band gap in HSE06 is 3.22 eV, and without phonons nothing is absorbed between the two.", "The transition across r²SCAN's least direct gap, at Z, is forbidden or nearly so: its Kane energy 2|p|²/m is under 0.01 eV. The first transition at that point whose mean Kane energy is 1 eV or more lies 1.18 eV higher.", "Some polarisation reaches 1 per μm at 3.81 eV, and at 4.10 eV all of them do, a spread of 0.29 eV. By axis, it is first reached at 4.10 eV across c and 3.81 eV along c.", "Up to 11 eV, the mean ε₂, smoothed by 0.1 eV, has peaks of 7.8 at 6.1 eV and 4.7 at 9.7 eV.", "The remaining notes are on the crystal's structure and ground state.", "The crystal lies 28 meV per atom above another structure of this formula, a measured one (COD 1534920) in space group P2_1/c."]}, "run_times": {"this_property": ["HSE06 single point with band energies (45 atoms, 20 k-points, bands at 6 k-points): 77 s on 32 vCPUs (Intel Xeon).", "r²SCAN single point with independent-particle optics (45 atoms, 32 k-points, 390 bands, k·p interpolation between the k-points): 82 s on 16 vCPUs (AMD EPYC).", "r²SCAN single point with independent-particle optics (45 atoms, 32 k-points, 1 k-point for the optics, 145 empty bands): 28 s on 16 vCPUs (AMD EPYC).", "Together these used 70 vCPU-minutes."]}}